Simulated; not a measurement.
{"formula": "W2Ni3Si", "space_group": "Amm2", "property": "electric field gradients and quadrupole couplings", "method": {"name": "r²SCAN", "program": "our DFT code", "known_error": "In our tests on 74 crystals, none a known magnet or with a U, 83 quadrupole couplings lay typically 10% from the measured ones, but small ones can be far off, and in four salts with nearly degenerate d orbitals Fe's Mössbauer splittings were mostly 1.6 to 3 times too large."}, "notes": ["The gradients are for atoms at rest. Vzz is the tensor's principal value of largest size. A coupling is the size of eQVzz/h, for the isotope's tabulated quadrupole moment Q (Stone, IAEA, INDC(NDS)-0833, 2021). A site's number counts its element's sites in the structure's order.", "Spin–orbit coupling is left out, which can move the gradients at and beside W. In our tests it moved some heavy elements' by next to nothing, and Bi's in Bi₂Se₃ by over half.", "The gradient at Ni1, Ni2, Ni3 and Ni4 is less sure than the known error says. In our repeats of gradients over 0.3 × 10²¹ V/m² that passed our other checks, our DFT code's and VASP's sizes differed by over a quarter at 17 of 48 sites of Ni and 12 of 44 of Ir, against 4% of all others.", "We haven't compared a gradient at W1 and W2 with measurement, so the known error doesn't cover it.", "The gradients are those of the magnetic state, whose order, uneven filling of the orbitals or slight distortion can give a site a gradient or an asymmetry that the structure's symmetry forbids. Where it makes a site's atoms differ, the largest is given. An NQR line leaves out the hyperfine field of that order, which would split it."], "caution": "Some of these results are doubtful; see the notes after them.", "values": {"sites": {"W1": {"Vzz_1e21_V_per_m2": -4.45, "asymmetry": 0.0}, "W2": {"Vzz_1e21_V_per_m2": -4.7, "asymmetry": 0.47}, "Ni1": {"Vzz_1e21_V_per_m2": 2.51, "asymmetry": 0.35, "Vzz_axis": "along c", "isotope": "61Ni", "quadrupole_coupling_size_MHz": 9.82, "highest_NQR_line_MHz": 5.0}, "Ni2": {"Vzz_1e21_V_per_m2": -5.41, "asymmetry": 0.34, "Vzz_axis": "along a", "isotope": "61Ni", "quadrupole_coupling_size_MHz": 21.2, "highest_NQR_line_MHz": 10.8}, "Ni3": {"Vzz_1e21_V_per_m2": -2.38, "asymmetry": 0.43, "Vzz_axis": "at 86° to its shortest bond (to Si)", "isotope": "61Ni", "quadrupole_coupling_size_MHz": 9.31, "highest_NQR_line_MHz": 4.8}, "Ni4": {"Vzz_1e21_V_per_m2": 2.56, "asymmetry": 0.5, "Vzz_axis": "at 35° to its shortest bond (to Ni)", "isotope": "61Ni", "quadrupole_coupling_size_MHz": 10.0, "highest_NQR_line_MHz": 5.22}, "Si": {"Vzz_1e21_V_per_m2": 2.06, "asymmetry": 0.17}}}, "structure": {"cell": {"a": 7.553, "b": 4.733, "c": 8.073}, "sites": [["W", "4c", 0.1831, 0, 0], ["W", "4c", 0.3095, 0, 0.3304], ["Ni", "2a", 0, 0, 0.4962], ["Ni", "2b", 0.5, 0, 0.8494], ["Ni", "4c", 0.2592, 0, 0.6603], ["Ni", "4d", 0, 0.2467, 0.2501], ["Si", "4e", 0.5, 0.2469, 0.0858]], "relaxed_in": "r²SCAN", "starting_structure": "a calculated one from the Materials Project"}, "ground_state": {"method": "r²SCAN", "program": "our DFT code", "energy_above_hull_meV_per_atom": 93, "magnetic_order": "ferromagnetic", "kind_of_order_is_decided_in_this_method": false}, "notes_on_the_results": {"notes": ["By Löwdin's projections, Ni1's d orbitals hold 8.75 electrons, and dxy + dx²−y² − (dxz + dyz)/2 − dz² is +0.07, with z along the axis of Vzz; Ni2's d orbitals hold 8.85 electrons, and dxy + dx²−y² − (dxz + dyz)/2 − dz² is −0.06, with z along the axis of Vzz; Ni4's d orbitals hold 8.75 electrons, and dxy + dx²−y² − (dxz + dyz)/2 − dz² is +0.07, with z along the axis of Vzz. These counts move charge from anions to cations, so they compare only between sites with like neighbours, and to about 0.03 electron. A positive imbalance makes Vzz more positive, but uneven p orbitals, which aren't counted, often outweigh it.", "At W1, W2 and Si, a coarser mesh of k-points may change the gradient by up to a quarter, or by 0.04 × 10²¹ V/m² where it is small.", "The remaining notes are on the crystal's structure and ground state.", "The crystal lies 93 meV per atom above another structure of this formula, one from our own calculations in space group R-3m.", "The magnetic order is undecided, since the lowest states are too close to rank with confidence. DFT often gives a metal weak moments that the real one lacks, so this one's may not be real."]}, "run_times": {"this_property": ["Our DFT code, r²SCAN single point with electric field gradients, 2 runs (12 atoms, spin-polarised): 1.7 min (576 k-points) and 3.0 min (1,372 k-points) on 16 vCPUs (Intel Xeon).", "Our DFT code, r²SCAN single point (12 atoms, 576 k-points, spin-polarised): 3.0 min on 16 vCPUs (Intel Xeon).", "Together these used 2.0 vCPU-hours."]}}